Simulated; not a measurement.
{"formula": "Sr2Rh5Ga4", "space_group": "Fmmm", "property": "plasma frequency and Fermi velocity", "method": {"name": "r²SCAN", "program": "The DFT code and BoltzTraP2 26.3.1", "known_error": "In our tests on 28 metals, its plasma frequencies missed the measured ones by 13% in the median and were mostly too high, most of all in the magnets Fe and FeSn, at 1.7 and 2.6 times the measured."}, "notes": ["BoltzTraP2 interpolated the bands from 1197 irreducible k-points. The sums over the Fermi surface are at 300 K, without spin–orbit coupling. The plasma frequency is Drude's, unscreened. All electrons are taken to have one mean free path λ, which isn't calculated. Correlations that make electrons heavier are left out."], "structure": {"cell": {"a": 5.868, "b": 10.019, "c": 14.186}, "sites": [["Sr", "8i", 0, 0, 0.3699], ["Rh", "4a", 0, 0, 0], ["Rh", "8e", 0.25, 0.25, 0], ["Rh", "8f", 0.25, 0.25, 0.25], ["Ga", "16m", 0, 0.1598, 0.1298]], "relaxed_in": "r²SCAN", "starting_structure": "a calculated one from the Alexandria database"}, "values": {"plasma_frequency_eV": 2.93, "rms_fermi_velocity_1e5_m_per_s": 3.57, "resistivity_times_mean_free_path_1e-16_ohm_m2": 22.8, "lowest_plasma_frequency_eV": 2.1, "highest_plasma_frequency_eV": 3.8, "resistivity_times_mean_free_path_along_best_axis_1e-16_ohm_m2": 15.0, "resistivity_times_mean_free_path_along_worst_axis_1e-16_ohm_m2": 36.1}, "ground_state": {"method": "r²SCAN", "program": "dft", "energy_above_hull_meV_per_atom": 38, "magnetic_order": "none"}, "notes_on_the_results": {"notes": ["The plasma frequency is 3.80 eV along c, 2.62 along a and 2.10 along b, with a root mean square of 2.93. On their own k-mesh, these sums have 0.49 states per eV and atom at the Fermi level.", "The resistivity times λ is 15.0 × 10⁻¹⁶ Ω m² along c, 26.7 along a and 36.1 along b, with a harmonic mean of 22.8."]}, "run_times": {"this_property": ["r²SCAN single point with band energies, 7 runs (11 atoms, 245 k-points): from 13 s (bands at 77 k-points) to 37 s (bands at 1,197 k-points) on 16 vCPUs (AMD EPYC), summing to 2.8 min.", "BoltzTraP2, band interpolation and Boltzmann transport, 4 runs (11 atoms, 5 bands): from 3 s (77 irreducible k-points) to 8 s (1,197 irreducible k-points) on 4 vCPUs (Intel Xeon), summing to 19 s.", "Together these used 46 vCPU-minutes."]}}